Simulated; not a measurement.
{"what": "Modifying a surface, as before an etch: added HCl, on bare tetragonal SrTiO₃(001), SrO-ended", "coverage": "6 HCl molecules in the cell, which is 5.0 per nm², or 3/2 for each (1×1) cell of the unreconstructed face (a tetragonal cell, with twice the cubic one's area)", "series": "The coverage changes, through 1, 3, 6, 9, 12 and 18 in the cell.", "method": "Plane-wave PAW DFT in our DFT code, with a smooth cutoff centred on 570 eV, a Γ-centred 2×2 mesh, a dipole correction, and Gaussian smearing of 0.02 eV, extrapolated to zero. Slabs and gases were relaxed in r²SCAN+rVV10. RPBE, rev-vdW-DF2 and HSE06 are single points on the r²SCAN+rVV10 structures and lattice, and of those only rev-vdW-DF2 has dispersion. The cell keeps the untreated lattice, so a modified layer can be strained. Energies have no zero-point, thermal or spin–orbit terms, and none is a barrier. Each slab's energy had a search for lower electronic states, spin-polarised ones included (a lighter one in HSE06). Each gas is the lowest of a few shapes, in each functional's own lowest spin, which needn't be the measured ground state.", "starting_surface": "Sr₂₄Ti₁₆O₅₆, over 121.1 Å². The slab was cut from the bulk crystal, with 5 planes, of which the lowest 2 are held. Its back is bare and relaxed. This slab is the plain cut of the crystal's low-temperature form, and leaves out any reconstruction of the real face.", "search": "Basin hopping with short anneals, on the learned potentials PET-MAD-XS and PET-MAD-S (1.6), which have no spin, tried 12,927 structures, with the added atoms on the surface, in its bonds and beneath it. From the lowest, 200 more were tried on another learned potential. The lowest structures with other added elements were also tried here, first on a learned potential. The structure shown was missed by this coverage's own search, and made from the lowest with another element in the added one's place. The surface's own atoms could move, but none was added or lost. A structure didn't count if a molecule had come off (but for a hydride that hydrogen bonds hold), if two like added atoms had bonded, if one lay among the held atoms, or if it stood over 6 Å above the starting top. DFT calculated 21 of them and relaxed 16, with PET-MAD-S choosing the optimiser's steps. The lowest in this cell needn't be the real surface's form, nor one that it can reach.", "known_errors": "This surface's values haven't been checked against measurements. On elemental metals, r²SCAN+rVV10 overbound 14 measured adatoms by a mean 12% of their bonds (0.41 eV), and RPBE erred by 5%. Against nine measured enthalpies of reactions among main-group gases, the bare electronic energies were off by a mean 2% (0.16 eV) in r²SCAN+rVV10, 8% in RPBE, 5% in rev-vdW-DF2 and 2% in HSE06. Against four of tungsten's fluorides, which also lack spin–orbit coupling, r²SCAN+rVV10 overbound by a mean 7% (0.9 eV). Removal energies haven't been checked against measurements, and aren't etch rates. They can jump by several eV between coverages, with how well the hole heals. Of about 1,600 whose remaining atoms another calculation also reached, a fifth were over 10% lower with the rest in its lowest known form. RPBE's removal energies can be far below the others'. In one test each on Si, TiN and HfO₂, relaxing the slabs in RPBE at its own volume raised them by 1, 5 and 19% (up to 0.65 eV), which closed under a fifth of that difference. A second search, twice as hard and from another seed, ended over 0.05 eV a cell above or below the first in 3 of 78 plain overlayers, and in 33 of 76 rebuilt layers. Those 33 differed by a median 3% of the mean reaction energy (0.04 eV), and four by over 10%. On the same structures and one k-point, VASP differed from our DFT code by a mean 0.7% in both 173 reaction energies (0.01 eV) and 100 removal energies (0.03 eV). Lower structures can still have been missed. A rebuilt layer's shift of levels depends on the structure that its search ended in, which all the methods share. In 76 such layers a second search moved it by a mean 22% (0.24 eV) in r²SCAN+rVV10, and by up to 2 eV, with a change of sign. It moved 78 plain overlayers' shifts by a mean 4%, and seven of those by 0.05 to 0.5 eV.", "lowest_structure_in_r²SCAN+rVV10": "Back bonds broken in the cell: 12. Added atoms that lie beneath a neighbour, other than H on N, O or a halogen: 2. Atoms other than H, N, O, S and halogens that lie over 1.2 Å from the starting places that they best match: 2 Sr (up to 3.5 Å; 2 lifted by over 1.5 Å, and at most 2.6). Still whole: 0 of the 6 HCl.", "reaction_energies_eV (negative is downhill)": [{"reaction": "HCl(g) → HCl(surface, split or whole)", "mean_from_the_starting_surface": {"r²SCAN+rVV10": -2.21, "RPBE": -1.77, "rev-vdW-DF2": -2.02, "HSE06": -2.06}, "methods_on_its_sign": "they agree", "mean_from_3_to_6_in_the_cell": {"r²SCAN+rVV10": -1.95, "RPBE": -1.56, "rev-vdW-DF2": -1.79, "HSE06": -1.8}}], "taking_off_an_atom": {"about": "The energy to take one atom of the surface into the gas, alone or with ligands from within 5 Å. PET-MAD-S ranked up to 12 unlike atoms that have enough within that reach, mostly with only their own and the nearest others, and DFT relaxed what the easiest of those left behind. That had no further search, so each value is an upper bound on its reaction's energy in this cell. A lone atom was taken from a modified site. Bonds and moves are net changes, since a like atom can drop into the hole. Only these products were tried.", "from_this_surface": [{"leaves_as": "SrCl₂(g)", "its_unpaired_electrons_in_r²SCAN+rVV10": 0, "energy_eV": {"r²SCAN+rVV10": 4.26, "RPBE": 2.56, "rev-vdW-DF2": 3.97, "HSE06": 3.34}, "methods_on_the_sign": "they agree", "bonds_cut": {"Sr–O": 1, "Sr–Cl": 3}, "net_bonds_gained_by_the_rest": {"Sr–O": -1}, "its_ligands": "It had 2 of its 2 ligands already.", "atoms_tried": 6, "largest_move_of_the_rest_Å": 1.01, "with_the_rest_in_its_lowest_known_form": {"about": "Another calculation reached a lower structure of the remaining atoms, by taking SrCl₂ off the surface with added HCl (6 in the cell), in another structure of that surface. Getting there from this one may take several hops, which weren't calculated.", "energy_eV": {"r²SCAN+rVV10": 3.36, "RPBE": 2.02, "rev-vdW-DF2": 3.1, "HSE06": 2.56}}}, {"leaves_as": "H₂O(g)", "its_unpaired_electrons_in_r²SCAN+rVV10": 0, "energy_eV": {"r²SCAN+rVV10": 1.9, "RPBE": 1.17, "rev-vdW-DF2": 1.7, "HSE06": 1.55}, "methods_on_the_sign": "they agree", "bonds_cut": {"Ti–O": 1, "Sr–O": 3, "O–H": 1}, "net_bonds_gained_by_the_rest": {"Ti–Cl": 1, "Sr–Cl": 3}, "its_ligands": "It had 1 of its 2 ligands, and took 1 from other atoms.", "atoms_tried": 4, "largest_move_of_the_rest_Å": 2.62}]}, "the_modified_layer": {"about": "All in r²SCAN+rVV10, as means over each group. For the surface's own atoms, two numbers are the values before and after the modification. Bonds are judged by distance. A back bond joins two of the starting surface's atoms, other than H and terminal groups, and counts as broken once it's 25% longer or another atom has gone into it. ICOHP (more negative for a stronger covalent bond, and not a bond energy) and the bond order ICOBI come from our DFT code's own, still provisional projection, and compare only between bonds of the same elements. Bader's charges are left out where their basins are in doubt. Löwdin's depend on the projection, and show only trends. An H on an anion can lie near enough to Sr to count as bonded to it, here and in the removals, which is only a contact.", "added_atoms": [{"atoms": "2 Cl, bonded to 3 Sr", "height_over_those_Å": 1.17, "Bader_charge_e": -0.82, "Löwdin_charge_e": -0.73, "Cl–Sr": {"length_Å": 2.905, "range_Å": [2.88, 2.93], "ICOHP_eV": -1.0, "ICOBI": 0.14}}, {"atoms": "2 Cl, bonded to 1 Sr, with at least one of those over 0.6 Å above it", "height_over_those_Å": -0.87, "Bader_charge_e": -0.79, "Löwdin_charge_e": -0.66, "Cl–Sr": {"length_Å": 2.799, "ICOHP_eV": -1.18, "ICOBI": 0.17}}, {"atoms": "2 Cl, bonded to 2 Sr", "height_over_those_Å": 1.5, "Bader_charge_e": -0.82, "Löwdin_charge_e": -0.75, "Cl–Sr": {"length_Å": 2.794, "ICOHP_eV": -1.32, "ICOBI": 0.19}}, {"atoms": "6 H, bonded to 1 O", "height_over_those_Å": 0.55, "Bader_charge_e": 0.58, "Löwdin_charge_e": 0.36, "H–O": {"length_Å": 0.975, "ICOHP_eV": -9.47, "ICOBI": 0.76}}], "lowest_and_highest_added_atom_over_the_starting_top_Å": [0.59, 2.79], "mean_distance_to_the_nearest_like_added_atom_Å": {"H": 3.02, "Cl": 3.9}, "the_surface's_atoms": [{"atoms": "6 O, bonded to 1 H of the added atoms", "rise_Å": 0.06, "Bader_charge_e": [-1.39, -1.35], "change_of_Löwdin_charge_e": 0.14, "back_bonds_an_atom": {"before": 3.8, "kept": 3.2, "broken": 0.7, "new": {"Sr": 0.8}}, "kept_back_bonds": {"to": "Sr, Ti", "length_Å": [2.492, 2.499], "ICOHP_eV": [-2.21, -1.49], "ICOBI": [0.357, 0.195]}}, {"atoms": "4 Sr, bonded to 1 Cl of the added atoms", "rise_Å": 0.05, "Bader_charge_e": [1.61, 1.61], "change_of_Löwdin_charge_e": -0.02, "back_bonds_an_atom": {"before": 6.5, "kept": 6.5, "new": {"O": 1.0}}, "kept_back_bonds": {"to": "O", "length_Å": [2.674, 2.686], "ICOHP_eV": [-0.63, -0.6], "ICOBI": [0.089, 0.072]}}, {"atoms": "2 lifted Sr, bonded to 4 Cl of the added atoms", "rise_Å": 2.63, "Bader_charge_e": [1.61, 1.62], "change_of_Löwdin_charge_e": -0.03, "back_bonds_an_atom": {"before": 7.0, "kept": 1.0, "broken": 6.0}, "kept_back_bonds": {"to": "O", "length_Å": [2.754, 2.447], "ICOHP_eV": [-0.74, -1.14], "ICOBI": [0.114, 0.165]}}], "broken_back_bonds_in_the_cell": 12}, "levels_eV": {"about": "The edges are the highest filled and lowest empty levels on the mesh, from the vacuum over the top face. The whole slab's are often states of its untreated back, so the upper half's take only levels with a third or more of their weight above about the starting slab's middle, and can jump by 1 eV or more as a level crosses that share. They are a thin slab's, which may be surface states, and aren't the bulk's ionisation energy or electron affinity.", "edges": {"r²SCAN+rVV10": {"before": {"whole_slab": [-4.13, -1.73], "upper_half": [-4.13, -1.73]}, "after": {"whole_slab": [-6.48, -4.3], "upper_half": [-6.48, -4.01]}}, "HSE06": {"before": {"whole_slab": [-4.77, -1.25], "upper_half": [-4.77, -1.25]}, "after": {"whole_slab": [-7.2, -3.88], "upper_half": [-7.2, -3.61]}}}, "rise_of_the_vacuum_level_over_the_held_atoms'_potential": {"r²SCAN+rVV10": 2.61, "RPBE": 2.59, "rev-vdW-DF2": 2.48, "HSE06": 2.67}}, "other_structures": {"others_that_r²SCAN+rVV10_relaxed_to_within_0.01_to_0.2_eV_a_cell": 0, "some_with_other_sites_or_bonds (which needn't be the next lowest)": [{"r²SCAN+rVV10_energy_above_this_one_eV_a_cell": 0.37, "added_atoms": "6 H bonded to 1 O; 4 Cl bonded to 2 Sr; 1 Cl bonded to 1 Sr; 1 Cl bonded to 3 Sr. Broken bonds of the surface's own: 12."}, {"r²SCAN+rVV10_energy_above_this_one_eV_a_cell": 0.47, "added_atoms": "6 H bonded to 1 O; 2 Cl bonded to 1 Sr, with at least one of those over 0.6 Å above it; 2 Cl bonded to 2 Sr; 2 Cl bonded to 3 Sr. Broken bonds of the surface's own: 13."}, {"r²SCAN+rVV10_energy_above_this_one_eV_a_cell": 1.61, "added_atoms": "6 Cl bonded to 2 Sr; 4 H bonded to 1 O and 1 Sr; 2 H bonded to 1 O. Broken bonds of the surface's own: 0."}]}, "structure": {"about": "Relaxed in r²SCAN+rVV10, in Cartesian Å, and without its 40 deepest atoms.", "cell": [[11.005, 0.0, 0.0], [0.0, 11.005, 0.0], [0.0, 0.0, 27.0]], "added": ["Cl 5.78 3.03 12.63", "Cl 8.38 5.63 12.52", "Cl 8.66 10.99 12.48", "Cl 2.73 5.92 12.48", "Cl 0.30 2.80 11.40", "Cl 5.55 8.55 11.40", "H 11.00 0.62 10.46", "H 3.37 8.25 10.46", "H 0.01 4.88 10.46", "H 7.63 8.27 10.46", "H 5.50 10.40 10.43", "H 2.14 2.75 10.43"], "others": ["Sr 8.65 2.75 12.27", "Sr 5.49 5.90 12.27", "O 0.10 10.83 9.92", "O 2.57 8.36 9.92", "O 8.43 8.24 9.90", "O 10.98 5.68 9.90", "O 8.08 2.76 9.89", "O 5.50 5.33 9.89", "O 5.45 0.20 9.88", "O 2.95 2.71 9.88", "Sr 0.00 8.25 9.77", "Sr 5.49 2.74 9.73", "Sr 8.23 10.94 9.70", "Sr 2.69 5.48 9.69", "Sr 2.76 0.02 9.67", "Sr 8.31 5.56 9.64", "Ti 8.29 2.76 8.04", "Ti 5.51 5.54 8.04", "O 1.37 6.88 7.91", "O 9.60 1.33 7.91", "O 4.07 6.86 7.91", "O 9.63 9.63 7.90", "O 6.89 9.65 7.88", "O 1.39 4.15 7.88", "O 1.34 9.59 7.88", "O 9.65 6.91 7.88", "O 6.93 6.83 7.87", "O 9.58 4.19 7.87", "O 6.87 1.36 7.86", "O 1.43 1.31 7.86", "O 6.86 4.12 7.86", "O 4.10 4.13 7.85", "O 4.06 9.69 7.85", "Ti 0.00 0.04 7.84", "Ti 2.79 8.26 7.84", "O 4.14 1.40 7.84", "Ti 0.01 5.47 7.81", "Ti 8.23 8.26 7.81", "Ti 5.51 10.99 7.81", "Ti 2.74 2.76 7.81", "Sr 10.94 2.75 6.00", "Sr 5.50 8.19 6.00", "Sr 5.57 2.82 6.00", "Sr 11.00 8.26 5.99", "Sr 8.19 5.44 5.96", "Sr 8.25 0.07 5.95", "Sr 2.82 5.50 5.95", "Sr 2.76 0.01 5.94", "O 2.75 8.25 5.93", "O 11.00 0.01 5.93", "O 8.24 8.27 5.93", "O 0.01 5.50 5.93", "O 5.51 10.98 5.92", "O 2.71 2.75 5.92", "O 8.27 2.74 5.91", "O 5.49 5.53 5.91"]}, "run_times": ["r²SCAN+rVV10 relaxation of the starting surface in our DFT code, with other functionals' single points (96 atoms): 449 s on 16 vCPUs (AMD EPYC).", "r²SCAN+rVV10 relaxations of a gas in our DFT code, with other functionals' single points, 3 runs (2 to 3 atoms): 291 to 800 s each on 8 vCPUs (AMD EPYC).", "relaxations with the treatment undone, on the learned potential PET-MAD-S (1.6): 135 s on 16 vCPUs (AMD EPYC 9755).", "HSE06 single points in our DFT code, from r²SCAN+rVV10's states (96 atoms): 1,074 s on 32 vCPUs (Intel Xeon).", "basin hopping on the learned potentials PET-MAD-XS and PET-MAD-S (1.6), 2 runs (108 atoms): 1,613 to 2,176 s each on 16 vCPUs (Intel Xeon).", "random changes to structures, with no calculation: 7 s on 4 vCPUs (Intel Xeon).", "relaxations with a learned potential, and not DFT, 3 runs (108 atoms): 2 to 18 s each on one shared H100.", "r²SCAN+rVV10 relaxations of a coverage's candidates in our DFT code, with other functionals' single points, 2 runs (108 atoms): 508 to 6,525 s each on 16 vCPUs (AMD EPYC, Intel Xeon).", "r²SCAN+rVV10 relaxations of the surfaces that products leave behind, in our DFT code, with other functionals' single points (105 atoms): 3,321 s on 16 vCPUs (Intel Xeon Platinum 8375C).", "HSE06 single points in our DFT code, from r²SCAN+rVV10's states (108 atoms): 105 s on one H100."]}